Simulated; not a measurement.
{"formula": "CuAlSnSe4", "space_group": "I-4", "property": "point defect", "of": {"defect": "Sn vacancy"}, "method": {"name": "HSE06 supercell at one k-point, with the atoms held where r²SCAN+rVV10 left them after a search in PBEsol, and corrected for its size", "program": "VASP 6.6.1, with our DFT code for the band gap and the permittivities, and pydefect 0.10.1 for the correction"}, "notes": ["Charges from +2 to −4 were calculated, in a supercell of 56 atoms whose images lie 11.1 Å apart. There, at one mean-value k-point, away from Γ, VASP relaxed 37 defect structures with PBEsol, and then, with r²SCAN+rVV10, the best at each charge that the defect held. A relaxation stops, often at its first step in the second functional, once it is predicted to gain under 4 meV more in the first or 8 meV in the second, and that gain is counted. One that runs out of steps may have up to 50 meV left. The size correction (after Kumagai and Oba) uses a static permittivity of 10.0 to 11.6 by axis.", "Only the nearest neighbours are listed, so longer bonds may be left out.", "The remaining notes are on the crystal's structure and ground state.", "r²SCAN+rVV10 puts Cu's and Ag's filled d levels too high, so such a compound's gap is typically 0.6 to 1.1 eV too narrow, and can close."], "caution": "Some of these results are doubtful; see the notes after them.", "values": {"host_band_gap_eV": 1.59, "stable_charges": [0, -2], "further_charges_may_be_stable": true, "transition_levels": [{"charges": "0/-2", "above_valence_band_eV": 1.49, "below_conduction_band_eV": 0.09}]}, "structure": {"cell": {"a": 5.561, "c": 11.12}, "sites": [["Cu", "2a", 0, 0, 0], ["Al", "2b", 0, 0, 0.5], ["Sn", "2c", 0, 0.5, 0.25], ["Se", "8g", 0.2257, 0.2719, 0.6244]], "relaxed_in": "r²SCAN+rVV10", "starting_structure": "a calculated one from the Materials Project"}, "ground_state": {"method": "r²SCAN+rVV10", "program": "our DFT code", "energy_above_hull_meV_per_atom": 11, "magnetic_order": "none"}, "notes_on_the_results": {"notes": ["VASP then ran HSE06 on seven of the defect's structures and on the perfect cell, with the atoms held. Those are the states that were stable in r²SCAN or might become so, and the hybrid hasn't tested any other charge. The valence-band top is the perfect cell's highest level, moved by r²SCAN's step from its k-point to the true top, and the gap of 1.6 eV is HSE06's by our DFT code. These values leave out spin–orbit coupling, which narrows the ground state's gap by 0.04 eV.", "As the Fermi level rises through the gap, the defect's charge goes from 0 to −2. (0/−2) lies 1.49 eV above the valence-band top and 0.09 eV below the conduction-band bottom. It takes more than one electron at once (negative U), and there the charge −1 lies 0.17 eV higher. No positive state was found to be stable in the gap (though the crossing (+2/0) lies only 0.17 eV inside the valence band).", "Counting from the valence-band top, the study from r²SCAN+rVV10's energies, in the same gap, has (0/−2) at 1.29 eV.", "At a charge of −2, its 4 nearest Se (at first 2.56 Å away) move by up to 0.1 Å outwards and 0.7 Å inwards, and two Se have formed a bond of 2.50 Å. At a charge of 0, one Se atom nearby moves 1.0 Å towards the site, and then has 1 Cu at 2.39 Å, 1 Al at 2.43 Å and 1 Se at 2.48 Å, while 3 other Se atoms move 0.9 Å towards the site, and 4 atoms have between them formed 2 Se–Se bonds of 2.49 Å.", "At a charge of −2 or above, the vacancy's holes can bond the anions around it in many ways. So further starting structures brought those anions together, or moved one towards the empty site. The most promising new structures, if any, were also relaxed in r²SCAN+rVV10, and count where it finds them clearly lower. A still lower one isn't ruled out. That near the conduction-band bottom, and at so high a charge, (0/−2) may not lie in the gap at all, given the error of the correction for the cell's size.", "The study in r²SCAN has these doubts, which the hybrid hasn't tested. With the Fermi level at the conduction-band bottom, Al on Sn's site and a distant vacancy of Al together cost 1.3 eV less, so there this vacancy may turn into such a pair. With the Fermi level at the conduction-band bottom, Cu on Sn's site and a distant vacancy of Cu together cost 1.4 eV less, so there this vacancy may turn into such a pair."], "on_the_method": {"known_error": "This sort of defect wasn't checked systematically, but donors' levels deeper than 0.1 eV were 0.3 eV from measured ones on average, and anion vacancies' 0.5 eV."}}, "run_times": {"this_property": ["Our DFT code, r²SCAN single point, 2 runs (7 atoms): 9 s (4×4×4 k-mesh) and 14 s (245 k-points) on 4 vCPUs (AMD EPYC).", "Our DFT code, r²SCAN single point with band energies, 2 runs (7 atoms, 128 k-points): 9 s (bands at 3 k-points) and 23 s (bands at 126 k-points) on 4 vCPUs (AMD EPYC).", "Our DFT code, HSE06 single point with band energies (7 atoms, 5×5×5 k-mesh, bands at 2 k-points): 74 s on 16 vCPUs (Intel Xeon).", "Our DFT code, r²SCAN single point with band energies (7 atoms, 128 k-points, bands at 4 k-points): 13 s on 4 vCPUs (Intel Xeon).", "Our DFT code, r²SCAN DFPT Γ-point phonons, permittivity and Born charges with their ground state (7 atoms, 128 k-points, 432-point k-mesh for the density and further k-points of its own for the field's response): 2.2 min on 16 vCPUs (Intel Xeon).", "pydefect, finite-size charge corrections, 45 runs: 2 to 5 s each on 4 vCPUs, summing to 1.8 min.", "Its runs, timed or not, include those on the perfect crystal, and the semilocal search for the defect's structures."]}}